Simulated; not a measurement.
{"material": "CoZn₁₃ on Si(001)", "family": "metallic compounds on silicon and germanium", "design": {"semiconductor": "Si", "face": "(001)", "contact": "CoZn13"}, "name": "CoZn₁₃ on Si(001)", "semiconductor": "Si", "semiconductor_face": "(001)", "contact": "CoZn13", "contact_structure": "relaxed from COD 2310277", "contact_space_group": "C2/m", "spin": "none, so any magnetic order is left out", "terminating_element": null, "segregated_element": null, "method": "Periodic cells of alternating semiconductor and contact, each with two interfaces and its own orientation of the contact, which takes the strain. The learned potential PET-MAD chose each cell's endings and arrangement. Our DFT code then relaxed all but the semiconductor's middle in r²SCAN (PAW, 480 eV). A barrier joins r²SCAN's Fermi level to the bulk's HSE06 band edges through the electrostatic potential in that middle, with spin–orbit coupling in the valence edge. It and the interface energy are means of the cell's two interfaces. The interface energy is against the bulk semiconductor and the strained contact, whose strain energy is the learned potential's, at the chemical potentials given, which are in the middle of any range that is left free, and against the pure element for any added atoms. That with no reservoir has each cell at the potentials that favour it least, of those that the two crystals allow. A relaxation has settled once its forces are under 0.12 eV/Å and the next step promises under 0.03 eV, or once they are under 0.35 eV/Å and two steps have gained under 0.03 eV.", "check_against_measurements": {"summary": "This method failed its comparison with measurements on such contacts. Against published barriers of 12 compound contacts on Si and Ge, half of them sputtered nitrides and most with one reading, it was 0.30 eV off (root mean square). The difference between two contacts was 0.36 eV off, which is worse than the 0.26 eV of predicting none, and had the right sign in only 7 of 18 pairs that differ by 0.2 eV or more. Three of the nitrides, including the worst miss, had an amorphous layer at the interface, which the calculation lacks, but it fails without them too. SiGe and interface energies are unchecked. So these values are this method's, and aren't known to be a real contact's.", "properties": {}}, "notes": ["every interface is clean and at 0 K; the search lets the outer 3 to 4 Å of each crystal mix, which for a reactive metal can take up most or all of the contact, as that may be only 11 Å thick", "the search is short and can miss the lowest arrangement, and the barriers have no image lowering or band bending", "the k-mesh is shifted to leave out the zone's centre, so states at a band's very edge aren't sampled; a negative barrier means that the Fermi level lies in the band, and its size is rough", "VASP supplied the band edges' small steps from the k-mesh to the true extrema, and the spin–orbit shift"], "electron_barrier_eV": 0.58, "hole_barrier_eV": 0.54, "hse06_band_gap_eV": 1.12, "interface_energy_J_per_m2": 0.94, "interface_energy_with_no_reservoir_J_per_m2": 1.06, "values_are": "means over the cells", "cells_without_a_result": 0, "barrier_standard_error_eV": 0.1, "barrier_standard_error_is": "from the 0.14 eV by which such a contact's cells usually scatter", "chemical_potentials_against_the_elements_eV": {"Si": 0.0, "Co": -0.35, "Zn": -0.03}, "cells": [{"contact_face": "(201)", "contact_strains_percent": [3.4, -3.1], "area_angstrom2": 59.2, "formula": "Co7Si72Zn53", "electron_barrier_eV": 0.55, "hole_barrier_eV": 0.57, "interface_energy_J_per_m2": 0.9, "k_mesh": [4, 4, 1], "largest_force_eV_per_angstrom": 0.058, "relaxation_settled": true, "thickest_mixed_layer_angstrom": 0.5, "contact_atoms": 60, "contact_atoms_over_3.6_angstrom_from_the_semiconductors": 36, "structure_from_the_learned_potential": {"lattice_angstrom": [[-7.693, 0.0, 0.0], [-3.846, -7.693, 0.0], [-3.989, -2.341, 38.015]], "species": ["Zn", "Zn", "Zn", "Zn", "Zn", "Zn", "Zn", "Zn", "Zn", "Zn", "Zn", "Co", "Zn", "Co", "Zn", "Si", "Si", "Si", "Si", "Si", "Si", "Si", "Si", "Si", "Si", "Si", "Si", "Si", "Si", "Si", "Si", "Si", "Si", "Si", "Si", "Si", "Si", "Si", "Si", "Si", "Si", "Si", "Si", "Si", "Si", "Si", "Si", "Si", "Si", "Si", "Si", "Si", "Si", "Si", "Si", "Si", "Si", "Si", "Si", "Si", "Si", "Si", "Si", "Si", "Si", "Si", "Si", "Si", "Si", "Si", "Si", "Si", "Si", "Si", "Si", "Si", "Si", "Si", "Si", "Si", "Si", "Si", "Si", "Si", "Co", "Si", "Si", "Si", "Zn", "Co", "Zn", "Zn", "Zn", "Zn", "Zn", "Zn", "Zn", "Zn", "Zn", "Zn", "Zn", "Zn", "Zn", "Co", "Zn", "Zn", "Zn", "Zn", "Zn", "Zn", "Zn", "Zn", "Zn", "Zn", "Zn", "Zn", "Zn", "Co", "Zn", "Zn", "Zn", "Zn", "Zn", "Zn", "Zn", "Zn", "Zn", "Zn", "Zn", "Zn", "Zn", "Co"], "cartesian_positions_angstrom": [[-5.927, -4.437, -15.642], [-9.329, -4.381, -15.534], [-7.506, -0.289, -14.704], [-2.437, -1.91, -14.752], [-7.613, -2.757, -14.637], [-5.294, -1.701, -14.493], [-3.896, -3.984, -14.111], [-7.446, -7.525, -13.889], [-5.148, -6.2, -13.57], [-7.475, -5.104, -13.574], [-9.964, -6.036, -13.554], [-9.402, -3.64, -13.104], [-1.343, -1.238, -12.57], [-3.776, -1.949, -12.559], [-5.756, -3.42, -12.442], [-4.694, -0.012, -11.679], [-11.024, -7.583, -11.578], [-3.223, -3.915, -11.554], [-7.962, -3.845, -11.441], [-3.827, -1.903, -10.274], [-7.821, -5.863, -10.233], [-7.644, -1.869, -10.2], [-3.806, -5.748, -10.192], [-5.818, -5.799, -8.94], [-1.917, -1.847, -8.88], [-5.716, -1.945, -8.853], [-9.634, -5.769, -8.756], [-5.785, -3.882, -7.522], [-1.922, -3.792, -7.49], [-5.757, -7.661, -7.486], [-5.759, -0.028, -7.458], [-7.688, -0.004, -6.116], [-3.832, 0.003, -6.116], [-7.693, -3.842, -6.129], [-3.858, -3.847, -6.139], [-3.846, -5.77, -4.76], [-7.693, -5.77, -4.76], [-7.693, -1.923, -4.76], [-3.846, -1.923, -4.76], [-5.77, -1.923, -3.4], [-1.923, -1.923, -3.4], [-5.77, -5.77, -3.4], [-9.616, -5.77, -3.4], [-5.77, 0.0, -2.04], [-1.923, 0.0, -2.04], [-5.77, -3.846, -2.04], [-9.616, -3.846, -2.04], [-3.846, -3.846, -0.68], [-7.693, -3.846, -0.68], [0.0, 0.0, -0.68], [-3.846, 0.0, -0.68], [-3.846, -1.923, 0.68], [-7.693, -1.923, 0.68], [-3.846, -5.77, 0.68], [-7.693, -5.77, 0.68], [-9.616, -5.77, 2.04], [-5.77, -5.77, 2.04], [-5.77, -1.923, 2.04], [-1.923, -1.923, 2.04], [-9.616, -3.846, 3.4], [-5.77, -3.846, 3.4], [-5.77, 0.0, 3.4], [-1.923, 0.0, 3.4], [-3.846, 0.0, 4.76], [0.0, 0.0, 4.76], [-3.846, -3.846, 4.76], [-7.693, -3.846, 4.76], [-7.699, -5.778, 6.114], [-3.837, -5.771, 6.12], [-3.859, -1.922, 6.129], [-7.69, -1.916, 6.134], [-5.772, -5.769, 7.452], [-1.935, -1.962, 7.49], [-9.61, -5.792, 7.493], [-5.77, -1.89, 7.515], [-1.928, -0.012, 8.794], [-5.81, -3.852, 8.815], [-9.611, -3.899, 8.854], [-9.599, -7.663, 8.936], [-3.882, -3.903, 10.137], [-3.919, -7.532, 10.261], [-7.704, -3.802, 10.234], [-7.568, -7.374, 10.288], [-3.864, -1.859, 11.213], [-5.655, -0.425, 11.283], [-7.531, -1.799, 11.499], [-4.304, -5.693, 11.661], [-6.687, -5.614, 11.685], [-9.443, -5.574, 12.056], [-7.761, -3.838, 12.579], [-2.043, -2.298, 12.638], [-5.61, -2.548, 12.766], [-3.981, -0.688, 13.493], [-10.33, -7.524, 13.518], [-5.409, -7.416, 13.618], [-7.666, -5.991, 14.001], [-7.82, -1.959, 14.23], [-6.256, -4.042, 14.625], [-9.333, -4.121, 14.48], [-3.906, -2.997, 14.718], [-3.935, -5.468, 14.415], [-2.29, -1.311, 15.621], [-5.597, -1.368, 15.585], [-0.072, -0.044, 15.727], [-5.965, -6.327, 15.946], [-9.507, -6.418, 15.787], [-7.787, -4.778, 16.765], [-7.762, -2.308, 16.906], [-5.333, -3.726, 16.929], [-2.457, -3.738, 16.889], [-3.859, -5.898, 17.368], [-6.315, -0.368, 17.83], [-1.471, -0.352, 17.865], [-3.899, -1.804, 17.843], [-7.757, -7.034, 17.91], [-9.429, -5.395, 18.867], [-6.058, -5.402, 18.799], [-3.889, -4.057, 18.978], [-6.068, -2.724, 19.146], [-1.725, -2.734, 19.137], [-7.739, -1.084, 20.067], [-3.902, -6.313, 20.147], [-5.312, -0.079, 20.122], [-2.438, -0.011, 20.184], [-3.87, -2.206, 20.578], [-2.503, -4.37, 21.126], [-5.325, -4.374, 21.028], [-7.783, -5.823, 21.112], [-7.77, -3.36, 21.18], [-1.717, -1.683, 22.115], [-5.998, -1.768, 22.092], [-3.898, -0.404, 22.211]]}, "structure_relaxed_in_r2scan": {"lattice_angstrom": [[-7.693, 0.0, 0.0], [-3.846, -7.693, 0.0], [-3.988, -2.342, 38.023]], "species": ["Zn", "Zn", "Zn", "Zn", "Zn", "Zn", "Zn", "Zn", "Zn", "Zn", "Zn", "Co", "Zn", "Co", "Zn", "Si", "Si", "Si", "Si", "Si", "Si", "Si", "Si", "Si", "Si", "Si", "Si", "Si", "Si", "Si", "Si", "Si", "Si", "Si", "Si", "Si", "Si", "Si", "Si", "Si", "Si", "Si", "Si", "Si", "Si", "Si", "Si", "Si", "Si", "Si", "Si", "Si", "Si", "Si", "Si", "Si", "Si", "Si", "Si", "Si", "Si", "Si", "Si", "Si", "Si", "Si", "Si", "Si", "Si", "Si", "Si", "Si", "Si", "Si", "Si", "Si", "Si", "Si", "Si", "Si", "Si", "Si", "Si", "Si", "Co", "Si", "Si", "Si", "Zn", "Co", "Zn", "Zn", "Zn", "Zn", "Zn", "Zn", "Zn", "Zn", "Zn", "Zn", "Zn", "Zn", "Zn", "Co", "Zn", "Zn", "Zn", "Zn", "Zn", "Zn", "Zn", "Zn", "Zn", "Zn", "Zn", "Zn", "Zn", "Co", "Zn", "Zn", "Zn", "Zn", "Zn", "Zn", "Zn", "Zn", "Zn", "Zn", "Zn", "Zn", "Zn", "Co"], "cartesian_positions_angstrom": [[-5.93, -4.402, -15.644], [-9.356, -4.347, -15.547], [-7.504, -0.268, -14.64], [-2.421, -1.893, -14.742], [-7.611, -2.727, -14.66], [-5.283, -1.7, -14.513], [-3.882, -3.95, -14.128], [-7.454, -7.508, -13.848], [-5.188, -6.118, -13.647], [-7.5, -5.06, -13.629], [-9.962, -5.981, -13.557], [-9.386, -3.619, -13.073], [-1.38, -1.21, -12.556], [-3.778, -1.948, -12.558], [-5.748, -3.427, -12.462], [-4.69, -0.056, -11.631], [-11.005, -7.622, -11.579], [-3.255, -3.921, -11.583], [-7.93, -3.874, -11.448], [-3.816, -1.914, -10.262], [-7.822, -5.882, -10.229], [-7.621, -1.901, -10.189], [-3.814, -5.768, -10.214], [-5.817, -5.815, -8.938], [-1.903, -1.865, -8.872], [-5.704, -1.958, -8.838], [-9.641, -5.774, -8.764], [-5.786, -3.894, -7.52], [-1.92, -3.806, -7.487], [-5.753, -7.672, -7.486], [-5.764, -0.031, -7.459], [-7.688, -0.005, -6.112], [-3.833, 0.003, -6.118], [-7.692, -3.846, -6.126], [-3.856, -3.85, -6.138], [-3.846, -5.77, -4.76], [-7.693, -5.77, -4.76], [-7.693, -1.923, -4.76], [-3.846, -1.923, -4.76], [-5.77, -1.923, -3.4], [-1.923, -1.923, -3.4], [-5.77, -5.77, -3.4], [-9.616, -5.77, -3.4], [-5.77, 0.0, -2.04], [-1.923, 0.0, -2.04], [-5.77, -3.846, -2.04], [-9.616, -3.846, -2.04], [-3.846, -3.846, -0.68], [-7.693, -3.846, -0.68], [0.0, 0.0, -0.68], [-3.846, 0.0, -0.68], [-3.846, -1.923, 0.68], [-7.693, -1.923, 0.68], [-3.846, -5.77, 0.68], [-7.693, -5.77, 0.68], [-9.616, -5.77, 2.04], [-5.77, -5.77, 2.04], [-5.77, -1.923, 2.04], [-1.923, -1.923, 2.04], [-9.616, -3.846, 3.4], [-5.77, -3.846, 3.4], [-5.77, 0.0, 3.4], [-1.923, 0.0, 3.4], [-3.846, 0.0, 4.76], [0.0, 0.0, 4.76], [-3.846, -3.846, 4.76], [-7.693, -3.846, 4.76], [-7.698, -5.776, 6.119], [-3.836, -5.77, 6.114], [-3.863, -1.921, 6.128], [-7.69, -1.918, 6.14], [-5.762, -5.766, 7.456], [-1.939, -1.95, 7.493], [-9.617, -5.792, 7.498], [-5.768, -1.884, 7.526], [-1.931, -0.001, 8.807], [-5.794, -3.848, 8.825], [-9.615, -3.889, 8.851], [-9.612, -7.656, 8.942], [-3.87, -3.9, 10.171], [-3.931, -7.526, 10.294], [-7.703, -3.825, 10.219], [-7.579, -7.334, 10.282], [-3.854, -1.814, 11.202], [-5.656, -0.392, 11.256], [-7.507, -1.823, 11.462], [-4.335, -5.698, 11.708], [-6.706, -5.573, 11.665], [-9.422, -5.611, 12.014], [-7.774, -3.812, 12.561], [-2.045, -2.306, 12.634], [-5.601, -2.55, 12.747], [-3.957, -0.741, 13.516], [-10.256, -7.527, 13.542], [-5.434, -7.435, 13.614], [-7.687, -6.005, 13.976], [-7.797, -1.956, 14.214], [-6.265, -4.046, 14.602], [-9.357, -4.134, 14.442], [-3.915, -3.022, 14.723], [-3.957, -5.485, 14.357], [-2.276, -1.339, 15.622], [-5.6, -1.369, 15.59], [-0.079, -0.041, 15.712], [-5.955, -6.32, 15.926], [-9.531, -6.396, 15.815], [-7.796, -4.775, 16.72], [-7.751, -2.316, 16.91], [-5.345, -3.733, 16.923], [-2.474, -3.75, 16.881], [-3.877, -5.9, 17.374], [-6.326, -0.357, 17.835], [-1.481, -0.356, 17.863], [-3.912, -1.797, 17.826], [-7.752, -7.036, 17.906], [-9.421, -5.396, 18.844], [-6.075, -5.388, 18.797], [-3.895, -4.05, 18.976], [-6.07, -2.725, 19.151], [-1.719, -2.749, 19.126], [-7.747, -1.096, 20.043], [-3.879, -6.324, 20.133], [-5.321, -0.074, 20.129], [-2.442, -0.005, 20.192], [-3.855, -2.193, 20.568], [-2.497, -4.363, 21.102], [-5.299, -4.371, 21.032], [-7.801, -5.807, 21.114], [-7.776, -3.356, 21.213], [-1.717, -1.684, 22.155], [-5.991, -1.775, 22.071], [-3.895, -0.408, 22.226]]}}, {"contact_face": "(001)", "contact_strains_percent": [2.7, -2.5], "area_angstrom2": 118.4, "formula": "Co13Si136Zn118", "electron_barrier_eV": 0.6, "hole_barrier_eV": 0.52, "interface_energy_J_per_m2": 0.98, "k_mesh": [4, 4, 1], "largest_force_eV_per_angstrom": 0.082, "relaxation_settled": true, "thickest_mixed_layer_angstrom": 0.7, "contact_atoms": 131, "contact_atoms_over_3.6_angstrom_from_the_semiconductors": 91, "structure_from_the_learned_potential": {"lattice_angstrom": [[-7.693, 7.693, 0.0], [-3.846, -11.539, 0.0], [0.539, -8.291, 38.698]], "species": ["Zn", "Zn", "Zn", "Zn", "Zn", "Zn", "Zn", "Zn", "Zn", "Zn", "Zn", "Zn", "Zn", "Zn", "Zn", "Zn", "Zn", "Zn", "Zn", "Zn", "Zn", "Zn", "Zn", "Zn", "Co", "Co", "Co", "Zn", "Si", "Si", "Si", "Si", "Si", "Si", "Si", "Si", "Si", "Si", "Si", "Si", "Si", "Si", "Si", "Si", "Si", "Si", "Si", "Si", "Si", "Si", "Si", "Si", "Si", "Si", "Si", "Si", "Si", "Si", "Si", "Si", "Si", "Si", "Si", "Si", "Si", "Si", "Si", "Si", "Si", "Si", "Si", "Si", "Si", "Si", "Si", "Si", "Si", "Si", "Si", "Si", "Si", "Si", "Si", "Si", "Si", "Si", "Si", "Si", "Si", "Si", "Si", "Si", "Si", "Si", "Si", "Si", "Si", "Si", "Si", "Si", "Si", "Si", "Si", "Si", "Si", "Si", "Si", "Si", "Si", "Si", "Si", "Si", "Si", "Si", "Si", "Si", "Si", "Si", "Si", "Si", "Si", "Si", "Si", "Si", "Si", "Si", "Si", "Si", "Si", "Si", "Si", "Si", "Si", "Si", "Si", "Si", "Si", "Si", "Si", "Si", "Si", "Si", "Si", "Si", "Si", "Si", "Si", "Si", "Si", "Si", "Si", "Si", "Si", "Si", "Si", "Co", "Si", "Si", "Si", "Si", "Si", "Si", "Si", "Si", "Si", "Zn", "Co", "Co", "Co", "Zn", "Zn", "Zn", "Zn", "Zn", "Zn", "Zn", "Zn", "Zn", "Zn", "Zn", "Zn", "Zn", "Zn", "Zn", "Zn", "Zn", "Zn", "Zn", "Zn", "Zn", "Zn", "Zn", "Zn", "Zn", "Zn", "Zn", "Zn", "Zn", "Zn", "Zn", "Zn", "Zn", "Zn", "Zn", "Zn", "Zn", "Zn", "Co", "Co", "Co", "Zn", "Zn", "Zn", "Zn", "Zn", "Zn", "Zn", "Zn", "Zn", "Zn", "Zn", "Zn", "Zn", "Zn", "Zn", "Zn", "Zn", "Zn", "Zn", "Zn", "Zn", "Zn", "Zn", "Zn", "Zn", "Zn", "Zn", "Zn", "Zn", "Zn", "Zn", "Zn", "Zn", "Zn", "Zn", "Zn", "Zn", "Zn", "Zn", "Co", "Co", "Co", "Zn", "Zn", "Zn", "Zn", "Zn", "Zn", "Zn", "Zn", "Zn", "Zn", "Zn", "Zn", "Zn", "Zn", "Zn"], "cartesian_positions_angstrom": [[-3.291, 3.335, -14.322], [-8.381, -1.857, -14.168], [-2.092, -3.156, -14.052], [-3.865, -6.855, -14.008], [-5.061, -0.337, -13.929], [-9.884, -5.269, -13.837], [-1.362, 1.41, -13.662], [-6.463, -3.616, -13.538], [-7.901, 2.745, -13.413], [-9.131, 0.529, -13.155], [-10.651, -1.552, -12.883], [-2.488, -0.723, -12.84], [-5.634, 3.775, -12.646], [-7.582, -6.013, -12.643], [-8.036, 5.343, -12.51], [-3.721, 1.785, -12.487], [-4.263, -2.751, -12.361], [-2.618, -4.931, -12.262], [-8.739, -3.487, -12.216], [-5.675, -7.964, -12.172], [-5.165, -5.354, -12.159], [-6.735, -1.374, -12.06], [-6.453, 1.178, -11.937], [-11.301, -3.76, -11.643], [-4.487, -0.342, -11.642], [-3.454, -7.27, -11.652], [-5.858, 5.884, -11.366], [-8.856, -0.113, -10.778], [-3.812, -9.224, -10.425], [-7.743, -4.984, -10.277], [-7.643, 4.909, -10.166], [-7.638, 2.452, -10.115], [-3.938, 1.207, -10.129], [-7.694, -2.466, -10.029], [-3.877, -1.623, -10.036], [-3.793, -5.889, -10.044], [-1.911, 1.883, -9.04], [-9.617, -5.752, -8.966], [-1.847, -2.004, -8.904], [-5.844, -5.661, -8.899], [-9.702, -1.914, -8.863], [-5.747, 1.941, -8.799], [-5.786, -1.986, -8.725], [-9.552, 2.007, -8.757], [-5.826, -7.708, -7.629], [-1.849, -0.008, -7.577], [-9.696, -3.86, -7.52], [-5.669, 3.894, -7.509], [-9.594, 0.006, -7.481], [-5.822, 0.001, -7.459], [-5.769, -3.878, -7.378], [-1.913, -3.797, -7.391], [-3.888, -7.688, -6.185], [-3.838, -3.853, -6.069], [-3.817, -0.006, -6.176], [-7.751, -3.853, -6.128], [-7.709, -0.001, -6.088], [-7.626, 3.862, -6.131], [-3.864, -11.542, -6.108], [-3.798, 3.852, -6.121], [-3.846, -5.77, -4.76], [-3.846, -1.923, -4.76], [-3.846, 1.923, -4.76], [-7.693, -1.923, -4.76], [-7.693, 1.923, -4.76], [-7.693, 5.77, -4.76], [-3.846, -9.616, -4.76], [-7.693, -5.77, -4.76], [-9.616, -1.923, -3.4], [-1.923, -5.77, -3.4], [-1.923, -1.923, -3.4], [-5.77, -5.77, -3.4], [-5.77, -1.923, -3.4], [-5.77, 1.923, -3.4], [-9.616, -5.77, -3.4], [-5.77, -9.616, -3.4], [-9.616, 0.0, -2.04], [-1.923, -3.846, -2.04], [-1.923, 0.0, -2.04], [-5.77, -3.846, -2.04], [-5.77, 0.0, -2.04], [-5.77, 3.846, -2.04], [-9.616, -3.846, -2.04], [-5.77, -7.693, -2.04], [-7.693, -3.846, -0.68], [-7.693, 0.0, -0.68], [-7.693, 3.846, -0.68], [-3.846, -7.693, -0.68], [-3.846, -3.846, -0.68], [-3.846, 0.0, -0.68], [-3.846, 3.846, -0.68], [-3.846, -11.539, -0.68], [-7.693, -1.923, 0.68], [-7.693, 1.923, 0.68], [-7.693, 5.77, 0.68], [-3.846, -5.77, 0.68], [-3.846, -1.923, 0.68], [-3.846, 1.923, 0.68], [-7.693, -5.77, 0.68], [-3.846, -9.616, 0.68], [-5.77, -5.77, 2.04], [-5.77, -1.923, 2.04], [-5.77, 1.923, 2.04], [-9.616, -1.923, 2.04], [-9.616, 1.923, 2.04], [-1.923, -1.923, 2.04], [-5.77, -9.616, 2.04], [-5.77, 5.77, 2.04], [-5.77, -3.846, 3.4], [-5.77, 0.0, 3.4], [-5.77, 3.846, 3.4], [-9.616, 0.0, 3.4], [-1.923, -3.846, 3.4], [-1.923, 0.0, 3.4], [-5.77, -7.693, 3.4], [-9.616, -3.846, 3.4], [-3.846, -7.693, 4.76], [-3.846, -3.846, 4.76], [-3.846, 0.0, 4.76], [-7.693, -3.846, 4.76], [-7.693, 0.0, 4.76], [-7.693, 3.846, 4.76], [-3.846, -11.539, 4.76], [-7.693, -7.693, 4.76], [-3.866, -5.759, 6.165], [-3.832, -1.938, 6.147], [-3.849, 1.919, 6.119], [-7.691, -1.925, 6.087], [-7.681, 1.939, 6.123], [-7.722, 5.751, 6.13], [-3.85, -9.601, 6.116], [-7.674, -5.779, 6.124], [-5.772, 5.732, 7.44], [-9.597, -1.877, 7.437], [-5.797, -1.979, 7.456], [-1.93, 1.913, 7.481], [-1.896, -5.692, 7.492], [-5.759, 1.887, 7.502], [-1.919, -1.949, 7.567], [-5.803, -5.776, 7.573], [-9.643, -3.842, 8.713], [-9.526, 0.072, 8.787], [-5.769, 3.834, 8.84], [-5.76, -0.093, 8.818], [-1.907, 0.021, 8.874], [-5.791, -7.755, 8.895], [-5.888, -3.821, 8.932], [-1.986, -3.861, 8.994], [-3.752, -7.718, 10.079], [-11.473, -3.837, 10.175], [-3.853, -0.061, 10.168], [-7.876, -3.84, 10.228], [-7.644, 0.008, 10.231], [-3.983, -3.861, 10.281], [-7.192, -7.703, 10.836], [-5.884, 3.812, 10.964], [-8.362, 3.885, 11.021], [-6.89, 5.801, 11.384], [-4.473, 1.867, 11.371], [-8.528, -1.89, 11.418], [-3.24, -9.598, 11.415], [-4.363, -5.9, 11.451], [-3.413, -1.94, 11.583], [-6.967, 1.891, 11.61], [-8.232, -5.729, 11.669], [-9.536, 1.528, 12.044], [-1.148, -2.008, 12.547], [-7.519, -0.142, 12.609], [-6.223, -6.588, 12.644], [-5.602, -1.893, 13.004], [-4.485, -8.438, 13.182], [-3.13, 2.639, 13.333], [-5.249, 0.654, 13.386], [-6.981, 4.142, 13.436], [-10.524, -4.719, 13.64], [-8.082, -2.418, 13.73], [-1.286, 0.433, 13.762], [-2.012, -4.04, 13.578], [-6.366, -4.49, 13.776], [-3.839, -5.87, 13.857], [-3.175, -1.277, 13.924], [-9.507, -0.1, 14.063], [-8.219, -6.451, 14.11], [-7.752, 1.777, 14.146], [-10.623, -2.338, 14.612], [-5.42, 2.851, 14.89], [-4.208, -3.506, 14.747], [-0.961, -2.082, 15.031], [-5.863, -7.064, 15.041], [-6.96, -0.467, 15.046], [-3.542, 0.968, 15.268], [-8.772, -4.138, 15.448], [-5.186, -9.529, 15.988], [-6.542, -2.983, 15.863], [-7.993, 3.286, 16.036], [-4.628, -1.23, 16.023], [-6.113, 5.199, 15.889], [-3.404, -7.564, 15.927], [-3.774, 3.221, 16.688], [-8.952, -1.672, 16.423], [-2.658, -3.266, 16.738], [-5.808, 1.218, 16.736], [-11.215, -3.969, 16.439], [-4.526, -5.214, 16.544], [-2.201, -0.533, 16.881], [-7.209, -5.643, 16.819], [-8.544, 0.871, 16.744], [-8.085, 5.364, 17.459], [-5.425, -7.41, 17.474], [-6.72, -1.025, 17.477], [-6.206, 3.659, 18.016], [-3.608, -9.188, 18.078], [-5.054, -2.889, 18.083], [-2.325, 1.89, 18.411], [-7.684, -3.272, 18.163], [-8.818, 3.085, 18.408], [-4.494, -0.335, 18.429], [-9.636, -5.241, 18.2], [-3.122, -6.576, 18.294], [-0.53, -0.227, 18.885], [-5.666, -5.355, 18.924], [-6.982, 0.972, 18.974], [-2.36, -2.087, 19.018], [-7.474, -7.206, 18.983], [-8.816, -0.828, 18.874], [-4.749, 2.101, 19.493], [-9.878, -3.026, 19.621], [-3.496, -4.296, 19.603], [-7.588, 5.092, 19.874], [-5.006, -7.696, 19.911], [-6.47, -1.474, 19.918], [-2.89, 0.267, 20.276], [-8.03, -4.851, 20.154], [-9.302, 1.535, 20.341], [-4.527, -10.157, 20.813], [-5.843, -3.825, 20.952], [-7.059, 2.677, 20.767], [-4.024, -1.938, 20.868], [-5.217, 4.495, 20.92], [-10.361, -0.682, 20.905], [-3.129, 2.664, 21.36], [-8.292, -2.653, 21.586], [-1.864, -3.741, 21.41], [-5.24, 0.508, 21.44], [-10.244, -4.62, 21.587], [-3.904, -5.869, 21.605], [-1.311, -1.188, 21.687], [-6.515, -6.3, 21.717], [-7.84, -0.049, 21.716], [-7.323, 4.67, 22.314], [-4.77, -8.141, 22.358], [-6.028, -1.754, 22.39], [-5.549, 2.832, 22.935], [-10.709, -2.296, 23.021], [-4.245, -3.482, 23.001], [-1.818, 1.122, 23.089], [-6.827, -3.965, 23.391], [-8.235, 2.345, 22.999], [-3.741, -0.86, 23.212], [-8.972, -6.091, 23.348], [-2.562, -7.399, 23.304], [-7.545, 6.728, 23.926], [-5.018, -6.086, 23.966], [-6.247, 0.328, 23.767], [-1.772, -2.71, 23.797], [-6.86, -7.907, 23.769], [-8.049, -1.566, 23.915]]}, "structure_relaxed_in_r2scan": {"lattice_angstrom": [[-7.693, 7.693, 0.0], [-3.846, -11.539, 0.0], [0.587, -8.343, 38.732]], "species": ["Zn", "Zn", "Zn", "Zn", "Zn", "Zn", "Zn", "Zn", "Zn", "Zn", "Zn", "Zn", "Zn", "Zn", "Zn", "Zn", "Zn", "Zn", "Zn", "Zn", "Zn", "Zn", "Zn", "Zn", "Co", "Co", "Co", "Zn", "Si", "Si", "Si", "Si", "Si", "Si", "Si", "Si", "Si", "Si", "Si", "Si", "Si", "Si", "Si", "Si", "Si", "Si", "Si", "Si", "Si", "Si", "Si", "Si", "Si", "Si", "Si", "Si", "Si", "Si", "Si", "Si", "Si", "Si", "Si", "Si", "Si", "Si", "Si", "Si", "Si", "Si", "Si", "Si", "Si", "Si", "Si", "Si", "Si", "Si", "Si", "Si", "Si", "Si", "Si", "Si", "Si", "Si", "Si", "Si", "Si", "Si", "Si", "Si", "Si", "Si", "Si", "Si", "Si", "Si", "Si", "Si", "Si", "Si", "Si", "Si", "Si", "Si", "Si", "Si", "Si", "Si", "Si", "Si", "Si", "Si", "Si", "Si", "Si", "Si", "Si", "Si", "Si", "Si", "Si", "Si", "Si", "Si", "Si", "Si", "Si", "Si", "Si", "Si", "Si", "Si", "Si", "Si", "Si", "Si", "Si", "Si", "Si", "Si", "Si", "Si", "Si", "Si", "Si", "Si", "Si", "Si", "Si", "Si", "Si", "Si", "Si", "Co", "Si", "Si", "Si", "Si", "Si", "Si", "Si", "Si", "Si", "Zn", "Co", "Co", "Co", "Zn", "Zn", "Zn", "Zn", "Zn", "Zn", "Zn", "Zn", "Zn", "Zn", "Zn", "Zn", "Zn", "Zn", "Zn", "Zn", "Zn", "Zn", "Zn", "Zn", "Zn", "Zn", "Zn", "Zn", "Zn", "Zn", "Zn", "Zn", "Zn", "Zn", "Zn", "Zn", "Zn", "Zn", "Zn", "Zn", "Zn", "Zn", "Co", "Co", "Co", "Zn", "Zn", "Zn", "Zn", "Zn", "Zn", "Zn", "Zn", "Zn", "Zn", "Zn", "Zn", "Zn", "Zn", "Zn", "Zn", "Zn", "Zn", "Zn", "Zn", "Zn", "Zn", "Zn", "Zn", "Zn", "Zn", "Zn", "Zn", "Zn", "Zn", "Zn", "Zn", "Zn", "Zn", "Zn", "Zn", "Zn", "Zn", "Zn", "Co", "Co", "Co", "Zn", "Zn", "Zn", "Zn", "Zn", "Zn", "Zn", "Zn", "Zn", "Zn", "Zn", "Zn", "Zn", "Zn", "Zn"], "cartesian_positions_angstrom": [[-3.338, 3.375, -14.339], [-8.429, -1.84, -14.183], [-2.115, -3.12, -14.055], [-3.898, -6.835, -14.028], [-5.081, -0.325, -13.928], [-9.88, -5.207, -13.854], [-1.402, 1.427, -13.646], [-6.531, -3.589, -13.564], [-7.942, 2.793, -13.419], [-9.167, 0.542, -13.171], [-10.687, -1.564, -12.87], [-2.501, -0.712, -12.812], [-5.657, 3.79, -12.585], [-7.602, -5.978, -12.612], [-8.011, 5.351, -12.513], [-3.768, 1.799, -12.51], [-4.307, -2.733, -12.408], [-2.653, -4.919, -12.276], [-8.76, -3.452, -12.197], [-5.679, -7.933, -12.216], [-5.188, -5.338, -12.156], [-6.756, -1.397, -12.023], [-6.501, 1.172, -11.92], [-11.292, -3.757, -11.619], [-4.517, -0.329, -11.63], [-3.446, -7.256, -11.652], [-5.863, 5.902, -11.328], [-8.854, -0.073, -10.788], [-3.796, -9.173, -10.408], [-7.729, -4.994, -10.253], [-7.645, 4.904, -10.157], [-7.602, 2.473, -10.074], [-3.925, 1.196, -10.128], [-7.698, -2.504, -9.998], [-3.873, -1.661, -10.081], [-3.795, -5.953, -10.004], [-1.905, 1.874, -9.043], [-9.625, -5.763, -8.957], [-1.847, -2.008, -8.915], [-5.846, -5.677, -8.869], [-9.704, -1.94, -8.851], [-5.719, 1.943, -8.776], [-5.776, -1.983, -8.734], [-9.531, 1.984, -8.756], [-5.829, -7.722, -7.612], [-1.843, -0.019, -7.579], [-9.694, -3.877, -7.505], [-5.67, 3.898, -7.492], [-9.59, -0.014, -7.476], [-5.806, -0.001, -7.453], [-5.764, -3.873, -7.379], [-1.907, -3.8, -7.399], [-3.887, -7.69, -6.185], [-3.833, -3.854, -6.072], [-3.808, -0.006, -6.175], [-7.746, -3.851, -6.126], [-7.701, -0.004, -6.089], [-7.629, 3.861, -6.125], [-3.863, -11.546, -6.1], [-3.804, 3.852, -6.109], [-3.846, -5.77, -4.76], [-3.846, -1.923, -4.76], [-3.846, 1.923, -4.76], [-7.693, -1.923, -4.76], [-7.693, 1.923, -4.76], [-7.693, 5.77, -4.76], [-3.846, -9.616, -4.76], [-7.693, -5.77, -4.76], [-9.616, -1.923, -3.4], [-1.923, -5.77, -3.4], [-1.923, -1.923, -3.4], [-5.77, -5.77, -3.4], [-5.77, -1.923, -3.4], [-5.77, 1.923, -3.4], [-9.616, -5.77, -3.4], [-5.77, -9.616, -3.4], [-9.616, 0.0, -2.04], [-1.923, -3.846, -2.04], [-1.923, 0.0, -2.04], [-5.77, -3.846, -2.04], [-5.77, 0.0, -2.04], [-5.77, 3.846, -2.04], [-9.616, -3.846, -2.04], [-5.77, -7.693, -2.04], [-7.693, -3.846, -0.68], [-7.693, 0.0, -0.68], [-7.693, 3.846, -0.68], [-3.846, -7.693, -0.68], [-3.846, -3.846, -0.68], [-3.846, 0.0, -0.68], [-3.846, 3.846, -0.68], [-3.846, -11.539, -0.68], [-7.693, -1.923, 0.68], [-7.693, 1.923, 0.68], [-7.693, 5.77, 0.68], [-3.846, -5.77, 0.68], [-3.846, -1.923, 0.68], [-3.846, 1.923, 0.68], [-7.693, -5.77, 0.68], [-3.846, -9.616, 0.68], [-5.77, -5.77, 2.04], [-5.77, -1.923, 2.04], [-5.77, 1.923, 2.04], [-9.616, -1.923, 2.04], [-9.616, 1.923, 2.04], [-1.923, -1.923, 2.04], [-5.77, -9.616, 2.04], [-5.77, 5.77, 2.04], [-5.77, -3.846, 3.4], [-5.77, 0.0, 3.4], [-5.77, 3.846, 3.4], [-9.616, 0.0, 3.4], [-1.923, -3.846, 3.4], [-1.923, 0.0, 3.4], [-5.77, -7.693, 3.4], [-9.616, -3.846, 3.4], [-3.846, -7.693, 4.76], [-3.846, -3.846, 4.76], [-3.846, 0.0, 4.76], [-7.693, -3.846, 4.76], [-7.693, 0.0, 4.76], [-7.693, 3.846, 4.76], [-3.846, -11.539, 4.76], [-7.693, -7.693, 4.76], [-3.863, -5.758, 6.159], [-3.84, -1.937, 6.141], [-3.851, 1.92, 6.119], [-7.696, -1.923, 6.08], [-7.684, 1.94, 6.114], [-7.737, 5.755, 6.128], [-3.847, -9.601, 6.112], [-7.678, -5.776, 6.126], [-5.787, 5.761, 7.437], [-9.596, -1.858, 7.433], [-5.807, -1.977, 7.446], [-1.929, 1.919, 7.47], [-1.894, -5.686, 7.479], [-5.771, 1.89, 7.496], [-1.934, -1.948, 7.562], [-5.804, -5.764, 7.566], [-9.64, -3.814, 8.714], [-9.517, 0.092, 8.779], [-5.802, 3.855, 8.808], [-5.77, -0.091, 8.81], [-1.915, 0.024, 8.853], [-5.8, -7.743, 8.876], [-5.891, -3.81, 8.927], [-1.988, -3.858, 8.985], [-3.762, -7.676, 10.041], [-11.488, -3.797, 10.151], [-3.857, -0.06, 10.152], [-7.875, -3.848, 10.241], [-7.651, -0.038, 10.227], [-3.985, -3.845, 10.275], [-7.157, -7.726, 10.868], [-5.906, 3.806, 10.937], [-8.365, 3.884, 11.015], [-6.883, 5.825, 11.362], [-4.499, 1.885, 11.307], [-8.551, -1.882, 11.399], [-3.256, -9.551, 11.36], [-4.379, -5.874, 11.44], [-3.363, -1.932, 11.553], [-6.965, 1.923, 11.656], [-8.239, -5.747, 11.658], [-9.527, 1.559, 12.067], [-1.152, -2.014, 12.512], [-7.533, -0.112, 12.563], [-6.223, -6.583, 12.621], [-5.58, -1.873, 12.974], [-4.481, -8.44, 13.174], [-3.128, 2.639, 13.297], [-5.227, 0.657, 13.332], [-6.969, 4.128, 13.417], [-10.519, -4.738, 13.622], [-8.057, -2.384, 13.722], [-1.287, 0.435, 13.725], [-1.98, -4.028, 13.624], [-6.344, -4.45, 13.693], [-3.855, -5.865, 13.84], [-3.17, -1.311, 13.912], [-9.502, -0.095, 14.059], [-8.183, -6.423, 14.122], [-7.717, 1.772, 14.157], [-10.61, -2.37, 14.574], [-5.388, 2.833, 14.885], [-4.202, -3.511, 14.752], [-0.942, -2.051, 15.032], [-5.855, -7.084, 15.03], [-6.915, -0.465, 15.043], [-3.524, 0.948, 15.239], [-8.76, -4.136, 15.437], [-5.172, -9.546, 15.981], [-6.513, -3.0, 15.86], [-7.987, 3.302, 16.023], [-4.607, -1.236, 16.035], [-6.117, 5.202, 15.868], [-3.41, -7.579, 15.918], [-3.759, 3.185, 16.708], [-8.961, -1.687, 16.404], [-2.643, -3.25, 16.731], [-5.792, 1.218, 16.758], [-11.179, -3.931, 16.487], [-4.549, -5.21, 16.533], [-2.174, -0.525, 16.887], [-7.213, -5.672, 16.784], [-8.528, 0.864, 16.724], [-8.053, 5.357, 17.463], [-5.418, -7.418, 17.476], [-6.723, -1.034, 17.471], [-6.202, 3.661, 18.023], [-3.604, -9.188, 18.092], [-5.059, -2.893, 18.086], [-2.298, 1.879, 18.444], [-7.702, -3.29, 18.152], [-8.817, 3.07, 18.39], [-4.483, -0.343, 18.44], [-9.616, -5.245, 18.199], [-3.118, -6.574, 18.286], [-0.516, -0.231, 18.903], [-5.676, -5.358, 18.909], [-7.001, 0.952, 18.986], [-2.333, -2.084, 19.019], [-7.469, -7.199, 18.993], [-8.83, -0.829, 18.86], [-4.747, 2.09, 19.482], [-9.868, -3.033, 19.648], [-3.486, -4.313, 19.593], [-7.578, 5.091, 19.882], [-4.996, -7.684, 19.925], [-6.489, -1.499, 19.915], [-2.884, 0.255, 20.315], [-8.032, -4.855, 20.172], [-9.31, 1.536, 20.357], [-4.513, -10.149, 20.818], [-5.845, -3.84, 20.951], [-7.055, 2.675, 20.779], [-4.036, -1.966, 20.847], [-5.215, 4.484, 20.927], [-10.356, -0.691, 20.923], [-3.132, 2.656, 21.373], [-8.295, -2.686, 21.621], [-1.877, -3.757, 21.445], [-5.252, 0.503, 21.437], [-10.25, -4.622, 21.606], [-3.892, -5.868, 21.634], [-1.304, -1.205, 21.709], [-6.51, -6.316, 21.731], [-7.841, -0.076, 21.709], [-7.323, 4.664, 22.319], [-4.771, -8.148, 22.379], [-6.027, -1.769, 22.391], [-5.551, 2.837, 22.948], [-10.7, -2.307, 23.04], [-4.244, -3.48, 23.002], [-1.803, 1.109, 23.101], [-6.802, -3.986, 23.414], [-8.239, 2.331, 23.028], [-3.727, -0.86, 23.166], [-8.96, -6.088, 23.351], [-2.562, -7.421, 23.348], [-7.54, 6.705, 23.962], [-5.009, -6.112, 24.017], [-6.259, 0.313, 23.768], [-1.758, -2.733, 23.837], [-6.84, -7.922, 23.804], [-8.031, -1.582, 23.94]]}}], "notes_on_the_results": {"notes": ["the search could add or remove atoms at the chemical potentials given, as if from a reservoir, and the interface energy includes what that gained; had the two crystals been their only source, with pure elements left over, the same cells would give 1.06 J/m², or less if those elements reacted in turn"]}, "run_times": ["structure search with the learned potential PET-MAD, 2 runs (132 to 267 atoms): 638 to 867 s each on 16 vCPUs (Intel Xeon).", "r²SCAN relaxation in our DFT code (132 atoms): 125 s on 16 vCPUs (AMD EPYC).", "r²SCAN single point in our DFT code (132 atoms): 627 s on 16 vCPUs (AMD EPYC).", "r²SCAN relaxation in our DFT code (267 atoms): 195 s on 60 vCPUs (Intel Xeon).", "r²SCAN single point in our DFT code (267 atoms): 362 s on 60 vCPUs (Intel Xeon)."]}